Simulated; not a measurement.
{"formula": "Cs2Ni3S4", "space_group": "P6_3/mmc", "property": "point defect", "of": {"defect": "O on S's site", "site": ["S", "4e", 0, 0, 0.1548]}, "method": {"name": "DD-RSH-CAM supercell at one k-point, with the atoms held where r²SCAN+rVV10 left them after a search in PBEsol, and corrected for its size", "program": "VASP 6.6.1, with our DFT code for the band gap and the permittivities, and pydefect 0.10.1 for the correction"}, "notes": ["Charges from +2 to −2 were calculated, in a supercell of 54 atoms whose images lie 10.1 Å apart. There, at one mean-value k-point, away from Γ, VASP relaxed 13 defect structures with PBEsol, and then, with r²SCAN+rVV10, the best at each charge that the defect held. A relaxation stops, often at its first step in the second functional, once it is predicted to gain under 4 meV more in the first or 8 meV in the second, and that gain is counted. One that runs out of steps may have up to 50 meV left. The size correction (after Kumagai and Oba) uses a static permittivity of 6.4 to 8.9 by axis. Of two sites it is on the one that is lowest at a charge of 0, by 0.02 eV in PBEsol. Its other charges were started only there, and on another site its levels may differ.", "An electron that might trap itself beside it wasn't sought.", "The remaining notes are on the crystal's structure and ground state.", "The gap in r²SCAN+rVV10 is typically 20 to 30% too narrow, by our tests."], "caution": "Some of these results are doubtful; see the notes after them.", "values": {"stable_charges": null, "transition_levels": null}, "structure": {"cell": {"a": 5.81, "c": 14.951}, "sites": [["Cs", "4f", "1/3", "2/3", 0.0877], ["Ni", "6h", 0.8337, 0.6674, 0.25], ["S", "4e", 0, 0, 0.1548], ["S", "4f", "1/3", "2/3", 0.6548]], "relaxed_in": "r²SCAN+rVV10", "starting_structure": "a calculated one from the Materials Project"}, "ground_state": {"method": "r²SCAN+rVV10", "program": "our DFT code", "energy_above_hull_meV_per_atom": 0, "magnetic_order": "none"}, "notes_on_the_results": {"notes": ["VASP then ran DD-RSH-CAM on two of the defect's structures and on the perfect cell, with the atoms held. Those are the states that were stable in r²SCAN or might become so, and the hybrid hasn't tested any other charge. The valence-band top is the perfect cell's highest level, moved by r²SCAN's step from its k-point to the true top, and the gap of 4.3 eV is DD-RSH-CAM's by our DFT code. DD-RSH-CAM's share of exact exchange falls from 100% at short range to 16% at long range, which is the inverse of the crystal's electronic permittivity, and is half way between at 0.4 Å. Where a band edge is made of d levels whose shell isn't full, DD-RSH-CAM's gap can be far too wide: by 1 to 3 eV in the monoxides from MnO to NiO (Liu et al., 2020, J. Phys.: Condens. Matter 32, 015502). In our tests it is 0.7 eV too wide in TiO₂, whose shell is empty, and in LiCoO₂, whose cobalt has no moment, it is 6.5 eV where HSE06 gives 4.2.", "Its levels in DD-RSH-CAM aren't settled, since not every run finished soundly.", "Counting from the valence-band top, the study from r²SCAN+rVV10's energies, in HSE06's gap of 2.4 eV, has (+1/0) at 0.10 eV. That puts (+1/0) 2.28 eV below HSE06's conduction-band bottom. That study's energy at a charge of +1 isn't plain r²SCAN's, whose self-interaction tends to spread a carrier. The trapped hole's energy is taken from its orbital, as calculated in the same structure without that carrier.", "These further numbers aren't settled. DD-RSH-CAM has only a state at a charge of 0, and so no level.", "Another form of this crystal is 3 meV per atom lower, so this one may be unstable to a distortion that this supercell can't hold."], "on_the_method": {"known_error": "This sort of defect wasn't checked systematically, but donors' levels deeper than 0.1 eV were 0.4 eV from measured ones on average, and anion vacancies' 0.2 eV."}}, "run_times": {"this_property": ["Our DFT code, r²SCAN DFPT permittivity and Born charges with their ground state (18 atoms, 81 k-points, further k-points of its own for the field's response): 18 s on 16 vCPUs (AMD EPYC).", "Our DFT code, RPA@r²SCAN dielectric matrix at one q-point with its ground state (18 atoms, 4 k-points, 1,823 empty bands, 150 eV screening cutoff): 68 s on 16 vCPUs (AMD EPYC).", "Our DFT code, DD-RSH-CAM single point (18 atoms, 50 k-points): 2.5 min on 16 vCPUs (AMD EPYC).", "Our DFT code, DD-RSH-CAM's screened stand-in single point with band energies (18 atoms, 50 k-points, bands at 3 k-points): 4.3 min on 16 vCPUs (AMD EPYC).", "Our DFT code, r²SCAN single point, 2 runs (18 atoms): 14 s (32 k-points) and 19 s (147 k-points) on 4 vCPUs (AMD EPYC).", "Our DFT code, r²SCAN single point with band energies, 3 runs (18 atoms, 32 k-points): from 10 s (bands at 33 k-points) to 11 s (bands at 42 k-points) on 16 vCPUs (AMD EPYC), summing to 31 s.", "Our DFT code, HSE06 single point with band energies (18 atoms, 50 k-points, bands at 3 k-points): 3.4 min on 16 vCPUs (AMD EPYC).", "Our DFT code, r²SCAN single point with band energies (18 atoms, 50 k-points, bands at 4 k-points): 12 s on 4 vCPUs (AMD EPYC).", "Our DFT code, r²SCAN DFPT Γ-point phonons, permittivity and Born charges with their ground state (18 atoms, 81 k-points, further k-points of its own for the field's response): 85 s on 16 vCPUs (AMD EPYC).", "pydefect, finite-size charge corrections, 15 runs: 2 to 4 s each on 4 vCPUs (AMD EPYC), summing to 37 s.", "Its runs, timed or not, include those on the perfect crystal, and the semilocal search for the defect's structures."]}}